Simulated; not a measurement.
{"formula": "Rb4UNp3S8", "space_group": "R-3m", "property": "magnetic ground state among collinear orders", "method": {"name": "r²SCAN+rVV10", "program": "dft", "known_error": "On compounds of Ce, Yb and the actinides in our tests, it told rightly whether a magnet has a net moment or is an antiferromagnet in 29 of 41, and gave moments to 30 of 43 that have no magnetic order."}, "notes": ["The moments are spins alone, and a site's is that within a sphere whose radius is about 0.4 of its atom's shortest bond.", "A label such as S1 counts that element's sites, in the structure's order.", "The values with spin–orbit coupling rest on a further run, with no atom moved and the spins started along c. All the others leave it out. A small change in an actinide's spin doesn't show that the coupling matters little.", "A partly filled 5f shell has several states in r²SCAN, and a calculation can end in one that is up to 0.1 eV per atom above the lowest, with another gap and another ranking of the magnetic orders.", "The moments on uranium and neptunium are the spins alone, without the orbital moment, which opposes the spin and is usually as large or larger. The real moments on uranium and neptunium, and their order, may be quite different, or they may vanish.", "r²SCAN puts the filled 5f levels of uranium and neptunium too high and the empty ones too low, which can close a gap.", "r²SCAN+rVV10 can give a metal moments that are too large, or that the real one lacks, and can choose the wrong order."], "caution": "Some of these results are doubtful; see the notes after them.", "structure": {"cell": {"a": 8.314, "c": 22.866}, "sites": [["Rb", "3a", 0, 0, 0], ["Rb", "9e", 0.5, 0, 0], ["U", "3b", 0, 0, 0.5], ["Np", "9d", 0.5, 0, 0.5], ["S", "6c", 0, 0, 0.2327], ["S", "18h", 0.1658, 0.8342, 0.5659]], "relaxed_in": "r²SCAN+rVV10", "starting_structure": "a calculated one from the Alexandria database"}, "values": {"magnetic_order": "antiferromagnetic", "kind_of_order_is_decided_in_this_method": true, "net_moment_μB_per_formula_unit": 0.0, "site_moments_μB": {"U": [2.5, -2.5], "Np": [3.69, -3.69], "S1": [0.04, -0.04], "S2": [0.03, -0.03]}, "with_spin_orbit": {"sizes_of_spin_moments_μB": {"U": 2.35, "Np": 3.52}}, "without_it_on_the_same_k_points": {"sizes_of_spin_moments_μB": {"U": 2.57, "Np": 3.68}}, "list_of_orders": [{"order": "parallel spins", "energy_meV_per_magnetic_atom": 0}, {"order": "the ground state's order (spins opposed in none of the Np–U pairs at 4.17 Å, none of the Np–Np pairs at 4.17 Å and all of the Np–U pairs at 7.97 Å)", "energy_meV_per_magnetic_atom": 0.3}, {"order": "spins opposed in 1/3 of the Np–U pairs at 4.17 Å, 2/3 of the Np–Np pairs at 4.17 Å and 1/3 of the Np–U pairs at 7.97 Å", "energy_meV_per_magnetic_atom": 0.4}, {"order": "spins opposed in all of the Np–U pairs at 4.17 Å, none of the Np–Np pairs at 4.17 Å and none of the Np–U pairs at 7.97 Å", "energy_meV_per_magnetic_atom": 11.3}, {"order": "Np opposed to U (spins opposed in all of the Np–U pairs at 4.17 Å, none of the Np–Np pairs at 4.17 Å and all of the Np–U pairs at 7.97 Å)", "energy_meV_per_magnetic_atom": 16.8}]}, "ground_state": {"method": "r²SCAN+rVV10", "program": "dft", "energy_above_hull_meV_per_atom": 0}, "notes_on_the_results": {"notes": ["By their coarse meshes of k-points, the list's energies can be several meV off.", "Spins are parallel out to 7.20 Å, and opposed in all of the Np–Np pairs at 7.99 Å and in all of the Np–U pairs at 7.99 Å. The spins form alternating (001) layers, 7.6 Å apart.", "This is the lowest state found from ten collinear starts. The list's distances and energies, per U or Np atom, are from rougher runs with fewer k-points, on the structure relaxed from parallel spins. With the two compared states relaxed and with the full k-points, this state lies 7.7 meV per U or Np atom below parallel spins. The list leaves out further states, from +6.3 up.", "The ground state's bands, in r²SCAN+rVV10, touch or overlap only slightly, and that functional can close a real gap.", "Spin–orbit coupling takes the ground state's density of states at the Fermi level from 0.05 to 0.08 per eV per atom."]}}